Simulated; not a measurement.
{"formula": "Ba12Ag6Sn", "space_group": "Im-3", "property": "Mössbauer parameters", "of": {"nucleus": "119Sn"}, "method": {"name": "r²SCAN", "program": "dft", "known_error": "In our tests its isomer shifts missed 27 measured ones by 0.12 mm/s on average, and its splittings were typically a quarter off, and too large for tin(II)."}, "notes": ["The parameters are for atoms at rest. Velocities are for the γ ray of 23.87 keV.", "The isomer shift is against CaSnO₃ or SnO₂, from the density at the nucleus by a straight line that is fitted to the measured shifts of 27 sites. How well it ranks similar crystals hasn't been tested.", "The values leave out spin–orbit coupling."], "caution": "The crystal's structure or ground state is in some doubt; see the notes after the results.", "structure": {"cell": {"a": 11.695}, "sites": [["Ba", "24g", 0, 0.1803, 0.2967], ["Ag", "12e", 0.1215, 0, 0.5], ["Sn", "2a", 0, 0, 0]], "relaxed_in": "r²SCAN", "starting_structure": "a calculated one from the Alexandria database"}, "values": {"sites": {"Sn": {"isomer_shift_mm_per_s": 1.93, "quadrupole_splitting_mm_per_s": 0}}}, "ground_state": {"method": "r²SCAN", "program": "dft", "energy_above_hull_meV_per_atom": 29, "magnetic_order": "none"}, "notes_on_the_results": {"notes": ["By Löwdin's projections, Sn's valence shell holds 1.49 s and 3.21 p electrons. These counts move charge from anions to cations, so they compare only between sites with like neighbours, and to about 0.03 electron. In a few test crystals an s electron was worth about +3.6 mm/s of shift, and a p electron −0.4.", "The remaining notes are on the crystal's structure and ground state.", "No moments are counted, by the atomic spheres and the net moment, but the run that gives the ground state's energy is spin-polarised, which the real crystal may not be. Its spin density's absolute value adds up to 0.21 μB per atom. Other results here may be for a state without spin."]}, "run_times": {"this_property": ["r²SCAN single point with electric field gradients, 2 runs (19 atoms): 11 s (256 k-points) and 15 s (5×5×5 k-mesh) on 16 vCPUs.", "r²SCAN single point (19 atoms, 5×5×5 k-mesh, spin-polarised): 58 s on 16 vCPUs (AMD EPYC).", "Together these used 22 vCPU-minutes."]}}